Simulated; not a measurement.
{"formula": "CdIn2Te2Se2", "space_group": "P1", "property": "relaxed structure and formation energy", "method": {"name": "r²SCAN+rVV10", "program": "dft"}, "notes": ["A learned potential took the relaxation's first steps, and DFT finished it. No distortion of lower symmetry was looked for, except any that an order of spins or orbitals brings, so the crystal may be unstable against one.", "The values with spin–orbit coupling rest on a further run, with no atom moved. All the others leave it out.", "The hull is built from a list of measured and predicted phases of these elements, in the same method. Most of those were relaxed by a learned potential and then loosely by DFT, which in a few left the potential's cell as it was.", "A label such as In1 counts that element's sites, in the structure's order.", "The formation energy is relative to hcp Cd, fcc In, trigonal Te and trigonal Se.", "Our list of phases has no other structure of this formula, so none was compared.", "The gap in r²SCAN+rVV10 is typically 20 to 30% too narrow, by our tests.", "With spin–orbit coupling a gap in r²SCAN+rVV10 is usually too narrow, so it needn't be nearer the real one than the gap without."], "structure": {"cell": {"a": 6.041, "b": 6.134, "c": 7.354, "alpha": 113.79, "beta": 113.86, "gamma": 90.06}, "sites": [["Cd", "1a", 0, 0, 0], ["In", "1a", 0.5021, 0.4724, 0.0065], ["In", "1a", 0.7318, 0.2363, 0.5035], ["Te", "1a", 0.1398, 0.6165, 0.7209], ["Te", "1a", 0.916, 0.8482, 0.2852], ["Se", "1a", 0.3674, 0.3867, 0.2704], ["Se", "1a", 0.5946, 0.0911, 0.7382]], "relaxed_in": "r²SCAN+rVV10", "before_relaxation": {"source": "a calculated one from the Open Quantum Materials Database", "space_group": "P1", "cell": {"a": 6.165, "b": 6.24, "c": 7.445, "alpha": 113.32, "beta": 113.92, "gamma": 90.11}, "sites": [["Cd", "1a", 0, 0, 0], ["In", "1a", 0.5006, 0.4751, 0.0032], ["In", "1a", 0.7328, 0.238, 0.5019], ["Te", "1a", 0.1347, 0.6177, 0.7188], ["Te", "1a", 0.9103, 0.8487, 0.2839], ["Se", "1a", 0.367, 0.3815, 0.2649], ["Se", "1a", 0.5978, 0.098, 0.7406]]}}, "values": {"formation_energy_eV_per_atom": -0.585, "energy_above_hull_meV_per_atom": 9, "cohesive_energy_eV_per_atom": 3.02, "band_gap_eV": 1.24, "gap_is_direct": true, "least_direct_gap_eV": 1.24, "density_g_per_cm3": 5.61, "volume_Å3_per_atom": 31.94, "magnetic_order": "none", "formation_energy_with_spin_orbit_eV_per_atom": -0.582, "band_gap_with_spin_orbit_eV": 1.09, "least_direct_gap_with_spin_orbit_eV": 1.09, "dimensions_of_bonding": 3, "is_polar": true, "nearest_neighbours_Å": {"In–Se": 2.61, "Cd–Se": 2.66, "In–Te": 2.79}, "neighbours": {"Cd": "2 Se at 2.66 and 2.67 Å and 2 Te at 2.82 Å [CdSe₂Te₂ tetrahedron, angles 105 to 114°]", "In1 and In2": "2 Se at 2.61 to 2.62 Å and 2 Te at 2.79 to 2.80 Å [InSe₂Te₂ tetrahedron, angles 101 to 119°]", "Te1 and Te2": "2 In at 2.79 to 2.80 Å and 1 Cd at 2.82 Å", "Se1 and Se2": "2 In at 2.61 to 2.62 Å and 1 Cd at 2.66 to 2.67 Å"}, "lowest_mixture_of_other_formulas": [{"formula": "CdIn2Se4", "space_group": "I-4", "share_of_atoms": 0.5, "formation_energy_eV_per_atom": -0.714, "structure_is_from": "the Materials Project"}, {"formula": "CdIn2Te4", "space_group": "I-4", "share_of_atoms": 0.5, "formation_energy_eV_per_atom": -0.474, "structure_is_from": "the Materials Project"}], "energy_above_that_mixture_meV_per_atom": 9}, "notes_on_the_results": {"notes": ["Through its 2 Te and 2 Se, Cd shares corners with 8 In. Through its 2 Te and 2 Se, each In shares corners with 4 Cd and 4 In (In–Se/Te–In 103 to 107°).", "No moments survive from a start with parallel spins.", "The band gap is direct, at Γ."], "on_the_method": {"known_error": "On compounds with a large volume per atom in our tests, it missed measured formation enthalpies by 0.06 eV per atom and volumes by 1.7% on average. Its competing phases and elements may have used any of our builds. Put on one zero, their energies agreed within 0.13 meV per atom in nine of ten, but about one magnetic run in fifty ended in another state."}}, "run_times": {"relaxation_and_ground_state": ["The learned potential PET-MAD, first guess at the structure, which DFT may not use (7 atoms): 9 s on 4 vCPUs (AMD EPYC).", "r²SCAN+rVV10 single point, 2 runs (7 atoms): 15 s (36 k-points) and 31 s (45 k-points, spin-polarised) on 4 vCPUs (Intel Xeon).", "r²SCAN+rVV10 single point (7 atoms, 180 k-points): 15 s on 16 vCPUs (Intel Xeon).", "r²SCAN+rVV10 relaxation (7 atoms, 45 k-points, 6 steps): 17 s on 16 vCPUs (Intel Xeon).", "r²SCAN+rVV10 single point with band energies (7 atoms, 45 k-points, bands at 196 k-points): 10 s on 16 vCPUs (AMD EPYC).", "r²SCAN+rVV10 single point with band energies, 3 runs (7 atoms, 45 k-points): from 13 s (bands at 8 k-points) to 21 s (bands at 15 k-points) on 4 vCPUs (Intel Xeon), summing to 52 s.", "r²SCAN+rVV10+SOC single point with band energies, 2 runs (7 atoms, 36 k-points): 20 s (bands at 11 k-points) and 21 s (with a search for the band edges over many further k-points) on 16 vCPUs (Intel Xeon).", "Together these used 29 vCPU-minutes."]}}